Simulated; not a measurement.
{"formula": "Pb3In2Br8", "space_group": "C2/m", "property": "band gap", "method": {"name": "HSE06, without phonons or spin–orbit coupling, but for the values that name the coupling", "program": "dft", "known_error": "In our tests on ten halides of Tl or Pb, HSE06 without spin–orbit coupling missed the measured gap by 0.3 eV on average, either way."}, "notes": ["The change that spin–orbit coupling makes to the gap is from HSE06 made self-consistent with it.", "In our tests on five halides of Tl or Pb, HSE06's gap with the coupling was 0.4 to 1.0 eV narrower than the measured one.", "Coordinates of k are in the reciprocal axes of the conventional cell."], "values": {"band_gap_eV": 2.84, "gap_type": "indirect", "valence_top_at": "Γ", "conduction_bottom_at": "zone-boundary point k = (1, 0, 0)", "least_direct_gap_eV": 2.92, "least_direct_gap_at": "Γ", "band_gap_with_spin_orbit_eV": 2.47, "gap_type_with_spin_orbit": "direct, or nearly so", "least_direct_gap_with_spin_orbit_eV": 2.47}, "structure": {"cell": {"a": 16.006, "b": 8.644, "c": 7.567, "beta": 108.3}, "sites": [["Pb", "2a", 0, 0, 0], ["Pb", "4h", 0, 0.2593, 0.5], ["In", "4i", 0.2647, 0, 0.8365], ["Br", "4i", 0.1152, 0, 0.4039], ["Br", "4i", 0.3812, 0, 0.5615], ["Br", "8j", 0.1126, 0.2462, 0.9048]], "relaxed_in": "r²SCAN+rVV10", "starting_structure": "a calculated one from the Open Quantum Materials Database"}, "ground_state": {"method": "r²SCAN+rVV10", "program": "dft", "energy_above_hull_meV_per_atom": 71, "band_gap_eV": 2.44, "band_gap_with_spin_orbit_eV": 2.09, "magnetic_order": "none"}, "run_times": {"this_property": ["HSE06 single point with band energies (13 atoms, 24 k-points, bands at 4 k-points): 38 s on 16 vCPUs (Intel Xeon).", "HSE06 single point (13 atoms, 8 k-points): 20 s on 16 vCPUs (Intel Xeon).", "HSE06+SOC single point (13 atoms, 8 k-points): 53 s on 16 vCPUs (Intel Xeon).", "Together these used 30 vCPU-minutes."]}}